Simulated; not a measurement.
{"formula": "K2NaTlO3", "space_group": "P2_1/c", "property": "refractive index and optical absorption", "method": {"name": "r²SCAN by independent particles, moved to HSE06's gap, without excitons, local fields, phonons or spin–orbit coupling", "program": "dft", "known_error": "In our tests on 54 crystals with direct gaps over 1.2 eV, it missed the refractive index measured below the gap by 3% on average, while Abbe numbers were about a quarter too high, and absorption near the edge was often only half the measured."}, "notes": ["If p, d or f levels of Tl form a band edge, spin–orbit coupling mixes them, which can brighten a weak or forbidden transition, though not one that parity forbids, and can shrink the spread between polarisations.", "The onsets share the error of HSE06's gap. In our tests on 150 semiconductors to which it gave 1 to 4 eV, HSE06 missed the measured gap by 0.3 eV on average, and was up to about 1 eV too narrow in ionic ones.", "The remaining notes are on the crystal's structure and ground state.", "The gap in r²SCAN is typically 20 to 30% too narrow, by our tests."], "structure": {"cell": {"a": 6.304, "b": 6.947, "c": 12.024, "beta": 96.18}, "sites": [["K", "4e", 0.0709, 0.1423, 0.1395], ["K", "4e", 0.4252, 0.6647, 0.8589], ["Na", "4e", 0.3602, 0.1236, 0.9126], ["Tl", "4e", 0.1443, 0.6296, 0.0928], ["O", "4e", 0.2022, 0.1016, 0.4648], ["O", "4e", 0.2415, 0.0063, 0.7454], ["O", "4e", 0.2778, 0.6191, 0.5312]], "relaxed_in": "r²SCAN", "starting_structure": "a calculated one from the Materials Project"}, "values": {"refractive_index_at_long_wavelengths": 1.84, "electronic_permittivity": 3.39, "refractive_index_at_589_nm": 1.95, "refractive_index_at_589_nm_by_polarisation": {"at 30° from a": 1.9, "along b": 1.96, "at 36° from c": 2.0}, "birefringence_at_long_wavelengths": 0.07, "birefringence_at_589_nm": 0.095, "abbe_number": null, "onset_of_direct_absorption_at_1_per_μm_eV": 2.7, "onset_above_band_gap_eV": 0.03, "onset_of_direct_absorption_at_10_per_μm_eV": 3.13, "direct_absorption_at_589_nm_per_μm": 0, "efficiency_of_an_ideal_solar_cell_0.5_μm_thick_by_direct_absorption_percent": 8.7}, "ground_state": {"method": "r²SCAN", "program": "dft", "energy_above_hull_meV_per_atom": 1, "magnetic_order": "none"}, "notes_on_the_results": {"notes": ["Every transition is moved up by 0.94 eV, which makes the least direct gap 2.66 eV, as in HSE06. That is also its band gap.", "The transition across r²SCAN's least direct gap, at Γ, is weak: its Kane energy 2|p|²/m is 0.94 eV, as a mean over polarisations. The first transition at that point whose mean Kane energy is 1 eV or more lies 0.14 eV higher.", "Some polarisation reaches 1 per μm at 2.66 eV, and at 2.79 eV all of them do, a spread of 0.13 eV. The first polarisation lies at 47° from a and the last along b, 90° apart.", "Up to 10 eV, the mean ε₂, smoothed by 0.1 eV, has 5 peaks, of which the lowest in energy and the most prominent are 2.8 at 4.0 eV, 2.5 at 4.7 eV, 1.9 at 5.8 eV and 2.5 at 8.2 eV.", "The mean index rises by 0.1421 from 656 to 486 nm, for an Abbe number of 6.7, which doesn't count, since the crystal absorbs at or near those wavelengths.", "Sunlight (AM1.5G) offers 4.4 mA/cm² above the band gap of 2.66 eV, of which a film 500 nm thick on a mirror, with no reflection at its front, absorbs 4.0. With only the radiative loss of a perfect absorber with that gap, a film's efficiency would be 8.7%."]}, "run_times": {"this_property": ["HSE06 single point with band energies (28 atoms, 24 k-points, bands at 5 k-points): 52 s on 32 vCPUs (Intel Xeon).", "r²SCAN single point with independent-particle optics, 2 runs (28 atoms, 36 k-points): 43 s (1 k-point for the optics, 44 empty bands) and 14 min (103 empty bands, k·p interpolation between the k-points) on 4 vCPUs.", "Together these used 85 vCPU-minutes."]}}